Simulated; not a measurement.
{"formula": "K3YF6", "space_group": "P2_1/c", "property": "relaxed structure and ground state", "method": {"name": "vdW-DF3-opt2", "program": "VASP 6.6.1", "in_general": "The crystal is relaxed with density functional theory in VASP, a plane-wave PAW code, using vdW-DF3-opt2, a nonlocal van der Waals functional, with spin. DFT starts from a learned potential's guess (PET-MAD or PET-OMat) where that lies near the starting structure, and from the starting structure too where the guess goes far. A few collinear magnetic orders are tried wherever a moment survives, and the relaxation keeps the starting symmetry unless such an order lowers it. All this is at 0 K, for perfectly ordered crystals, without zero-point energy, spin–orbit coupling or a Hubbard U. VASP gives the energies, forces and stresses, and our own optimiser moves the atoms and the cell, with the stress corrected for the finite cutoff."}, "values": {"volume_Å3_per_atom": 18.39, "density_g_per_cm3": 2.89, "formation_energy_eV_per_atom": -3.482, "band_gap_eV": 6.51, "least_direct_gap_eV": 6.62, "magnetic_order": "none"}, "structure": {"cell": {"a": 6.273, "b": 6.566, "c": 10.782, "beta": 124.1}, "sites": [["K", "2a", 0, 0, 0], ["K", "4e", 0.2227, 0.0567, 0.7431], ["Y", "2d", 0.5, 0, 0.5], ["F", "4e", 0.1683, 0.1786, 0.4485], ["F", "4e", 0.2519, 0.7311, 0.4229], ["F", "4e", 0.3972, 0.0635, 0.2744]], "relaxed_in": "vdW-DF3-opt2", "starting_structure": "a calculated one from the Materials Project", "before_relaxation": {"space_group": "P2_1/c", "cell": {"a": 6.282, "b": 6.567, "c": 10.779, "beta": 124.17}, "sites": [["K", "2a", 0, 0, 0], ["K", "4e", 0.2237, 0.0563, 0.7431], ["Y", "2d", 0.5, 0, 0.5], ["F", "4e", 0.1695, 0.1776, 0.4501], ["F", "4e", 0.252, 0.7318, 0.4235], ["F", "4e", 0.3944, 0.0634, 0.2741]]}}, "notes_on_the_results": {"notes": ["Relaxed K₃YF₆: space group P2_1/c, 20 atoms in the primitive cell, 18.39 Å³ per atom, 2.89 g/cm³", "Neighbours: K1 has 6 F (2 at 2.56, 2 at 2.62 and 2 at 2.64 Å) [KF₆ octahedron, angles 82 to 98°]. K2 has 8 F at 2.62 to 3.44 Å [1 more F at 3.87 Å]. Y has 6 F (2 at 2.17, 2 at 2.18 and 2 at 2.19 Å) [YF₆ octahedron]. F1 has 1 Y at 2.17 Å and 4 K (2 at 2.56 to 2.64 and 2 at 2.98 to 3.10 Å). F2 has 1 Y at 2.19 Å and 4 K (2 at 2.64, 1 at 2.83 and 1 at 3.44 Å). F3 has 1 Y at 2.18 Å and 3 K (2 at 2.62 and 1 at 2.67 Å). The shortest K–K distance is 3.63 Å and K–Y 3.71 Å.", "Formation energy: −3.482 eV per atom, from bcc K (space group Im-3m), hcp Y (space group P6_3/mmc) and F₂ molecules.", "Magnetism: no moments survive from a start with parallel spins.", "Band gap (vdW-DF3-opt2): 6.51 eV, indirect, from the zone-boundary point k = (0.5, 0, 0) to Γ. The least direct gap is 6.62 eV, at Γ. Here k is in the reciprocal axes of the conventional cell."]}, "run_times": {"this_calculation": ["VASP, vdW-DF3-opt2 single point, 2 runs (20 atoms): 72 s (18 k-points, spin-polarised, light settings) and 2.1 min (60 k-points) on 32 vCPUs.", "The learned potential PET-OMat, finite-difference Hessian to precondition DFT's relaxation (20 atoms): 11 s on 4 vCPUs (AMD EPYC).", "VASP, vdW-DF3-opt2 relaxation (20 atoms, 18 k-points, 3 steps): 2.5 min on 32 vCPUs (Intel Xeon).", "VASP, vdW-DF3-opt2 single point with band energies (20 atoms, 24 k-points, bands at 119 k-points): 4.1 min on 32 vCPUs (AMD EPYC).", "Together these used 5.3 vCPU-hours."]}}